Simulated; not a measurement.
{"title": "HF splitting its H–F bond over Ga and NH, with H₂O as the proton's relay, on GaN(10-10), with one NH₂ on each top Ga and one H on each top N", "sort": "an etchant's dissociation", "process": "chemical etching, by neutral molecules or atoms in a vacuum, with no ions, light or solvent", "equation": "*Ga + *NH + HF(g) + H₂O(g) → *Ga–F + *NH–H + H₂O(g)", "notation": "A star marks an atom that is bound to the rest of the solid, a dot a dangling bond, and (g) one molecule or atom in the gas.", "surface": "GaN(10-10), with one NH₂ on each top Ga and one H on each top N.", "molecules": ["HF, hydrogen fluoride", "H₂O, water"], "series": [{"series": "A molecule parts over two of the surface's atoms (the proton's relay: H₂O; the surface: GaN(10-10), with one NH₂ on each top Ga and one H on each top N; the atoms to which its halves are drawn: Ga and NH)", "what_changes": "the etchant", "here": "HF"}, {"series": "A molecule parts over two of the surface's atoms (the etchant: HF; the surface: GaN(10-10), with one NH₂ on each top Ga and one H on each top N; the atoms to which its halves are drawn: Ga and NH)", "what_changes": "the proton's relay", "here": "H₂O"}, {"series": "A molecule parts over two of the surface's atoms (the etchant: HF; the proton's relay: H₂O; the atoms to which its halves are drawn: a cation and NH)", "what_changes": "the surface and its site", "here": "GaN(10-10), with one NH₂ on each top Ga and one H on each top N; Ga and NH"}], "method": {"slab": "The slab was cut from the bulk crystal, with 4 bilayers and the same ending on its back. That and the lowest 2 bilayers are held. The best arrangements from annealing with the learned potential PET-MAD-S were at most 0.01 eV lower in DFT. For this record DFT relaxed all but the 72 held atoms of the slab's 144 (Ga₄₈N₆₀H₃₆), in a periodic cell of 10.85 by 10.35 Å at 118° (0.99 nm²) that is 27.5 Å high. The cell's sides and the held atoms' places were set beforehand, with our DFT code, another plane-wave PAW code.", "dft": "Plane-wave PAW DFT in VASP 6.6.1, with a cutoff of 500 eV, the Γ point alone, Gaussian smearing of 0.01 eV and a dipole correction. Each gas is one molecule in a box, at the same cutoff. The PAW datasets are VASP's F_GW_new, Ga_d, H_GW, N_GW_new and O_GW_new, whose projectors are applied in real space on slabs. Structures were converged on r²SCAN+rVV10's own forces, to 0.03 eV/Å unless a doubt says otherwise, by our optimiser, in which a learned potential only chooses the next point. Each energy is then a single point from a fresh start, with its total moment held at a whole number. Where a closed shell on a slab had orbitals that polarise easily, or a narrow gap, a start with opposed moments was tried too, and a triplet if that won, if the gap was narrow or, in r²SCAN+rVV10, if one atom had filled and empty levels close together. A molecule with a small gap was tried at other total moments. Other methods began from r²SCAN+rVV10's moments, and on a slab kept an open shell's total. The lowest state is given, and that search can miss a lower one. The values in HSE06-D3(BJ), rev-vdW-DF2 and RPBE are such single points on r²SCAN+rVV10's structures, and not those methods' own minima or saddles. RPBE has no dispersion term, so can put a state that dispersion binds, as it does a large adsorbed molecule, far too high. Short launches in RPBE start each run, seed its spins, and print the charges of r²SCAN+rVV10's orbitals, which they then hold still. Their energies and forces, of which VASP can warn, aren't used. HSE06's exact exchange is on VASP's coarser grid (PRECFOCK = Fast), which by an estimate puts about 1% of such cases off by 0.02 to 0.05 eV, or over 10% of a small value.", "search": "Paths were searched with the potential PET-MAD (PET-MAD-S 1.6, learned from r²SCAN without spin), with D3(BJ) added. From 6 choices of reacting atoms it relaxed 179 poses with the bonds half made, tried to climb from 36 of them to saddles, and drove the bonds from 16 other starts, and found 3 paths, repeats included. The choices were of these sorts: over two bonded atoms; over two atoms that aren't bonded. 3 of the lowest paths were then tried in DFT. The record gives one that runs downhill from the gas if there is one, and otherwise the lowest, preferring those without side reactions. Each saddle has a negative curvature in DFT, and was followed down on both sides. A lower path, or another reaction altogether, may exist. Any barrier between the gas and the path's start wasn't searched for in DFT. Beside those counts, a second search from 38 new starts, with another learned potential, offered DFT one further path. The lowest product was also sought by a second search, from new starts.", "zero_point_terms": "They are harmonic, from the vibrations of 18 atoms at and around the reacting bonds, with all the others held. DFT's are from central differences of 0.03 Å, which soften the turning of an X–H, so that a free H₂'s or HF's reads up to about 200i cm⁻¹. "}, "known_errors": ["This sort of step hasn't been checked against measurements. Where 17 saddles from the same search were set against experiments, mostly for small molecules on silicon and metals, r²SCAN+rVV10's energy from the gas was off by 0.38 eV on average (70% of their mean size), and too low in 16. These checks, and any counts of repeated searches, are from calculations in our DFT code, another code. The quickest 26 of 28 steps that were searched afresh in both codes had the same sort of outcome, though in one a search found only a part of the path. Their r²SCAN+rVV10 barriers and other energies differed by a mean 0.018 eV (under 2%), and by at most 0.05 eV but for two reaction energies (0.13 and 0.28 eV), whose searches probably found different products. The other 2 weren't compared.", "In a random 44 steps with a whole barrier, a harder search from another seed moved that by a mean 0.04 eV (3%), and lowered no highest saddle by over 0.05 eV, but in two it found only a barrier 0.3 or 0.5 eV (5 or 48%) higher. Of eight with a partial or stray path, it lowered one by 1.05 eV (75% of those barriers' mean). Of 11 with no barrier, it gave a saddle in one. ", "Energies are electronic ones, extrapolated to no smearing, with no zero-point, thermal or entropy terms and no spin–orbit coupling. They hold for this slab and coverage, and the slab's size wasn't varied for this case."], "doubts": ["Some of these results are doubtful; see the notes after them."], "reacting_bonds": {"mechanism_searched": "The molecule's F goes to Ga. Its H goes to NH. The proton goes by way of H₂O, which takes it and gives up one of its own.", "site_and_mechanism": "over two atoms that aren't bonded", "bonds_to_form": ["Ga85–F145", "O147–H146", "N96–H148"], "bonds_to_break": ["F145–H146", "O147–H148"]}, "outcome": "One saddle was found on the path. The step's largest rise is from the adsorbed complex to the products apart.", "values": [{"quantity": "barrier", "definition": "The energy of the saddle less that of the adsorbed complex. The path itself starts 0.17 eV above the latter, and no barrier between those two was calculated.", "eV": {"r²SCAN+rVV10": 2.47, "HSE06-D3(BJ)": 2.69, "rev-vdW-DF2": 2.45, "RPBE": 2.69}, "agreement": "The slab's 3 methods with dispersion span 0.24 eV, or 10% of r²SCAN+rVV10's value.", "zero_point_term_to_add_eV": {"r²SCAN+rVV10": 0.01}}, {"quantity": "saddle's energy from the gas", "definition": "The energy of the saddle less that of the reactants apart. It's negative where the saddle lies below the gas's level.", "eV": {"r²SCAN+rVV10": 0.91, "HSE06-D3(BJ)": 1.24, "rev-vdW-DF2": 1.01, "RPBE": 1.93}, "agreement": "The slab's 3 methods with dispersion agree on the sign, and span 0.33 eV, or 36% of r²SCAN+rVV10's value. RPBE, without dispersion, has the same sign as r²SCAN+rVV10.", "zero_point_term_to_add_eV": {"r²SCAN+rVV10": 0.18}}, {"quantity": "reverse barrier", "definition": "The energy of the saddle less that of the path's end.", "eV": {"r²SCAN+rVV10": 0.31, "HSE06-D3(BJ)": 0.28, "rev-vdW-DF2": 0.24, "RPBE": 0.23}, "agreement": "The slab's 3 methods with dispersion span 0.07 eV, or 23% of r²SCAN+rVV10's value.", "zero_point_term_to_add_eV": {"r²SCAN+rVV10": -0.02}}, {"quantity": "largest rise", "definition": "Each method's own largest rise from one state to a later one, between the reactants and the products, among the states that it calculated. In r²SCAN+rVV10 it's from the adsorbed complex to the products apart. In r²SCAN+rVV10 its surface after the step lies 0.79 eV above the lowest product found, so a better way to the gas may need up to that much less.", "eV": {"r²SCAN+rVV10": 3.09, "HSE06-D3(BJ)": 3.26, "rev-vdW-DF2": 3.05, "RPBE": 2.86}, "agreement": "The slab's 3 methods with dispersion span 0.21 eV, or 7% of r²SCAN+rVV10's value.", "zero_point_term_to_add_eV": {"r²SCAN+rVV10": -0.07}}, {"quantity": "adsorption energy", "definition": "The energy of the adsorbed complex less that of the reactants apart. It's negative where the gas binds, before it reacts. Only places near the reacting sites were searched.", "eV": {"r²SCAN+rVV10": -1.56, "HSE06-D3(BJ)": -1.45, "rev-vdW-DF2": -1.44, "RPBE": -0.76}, "agreement": "The slab's 3 methods with dispersion agree on the sign, and span 0.12 eV, or 8% of r²SCAN+rVV10's value. RPBE, without dispersion, has the same sign as r²SCAN+rVV10.", "zero_point_term_to_add_eV": {"r²SCAN+rVV10": 0.17}}, {"quantity": "reaction energy", "definition": "The energy of the products apart less that of the reactants apart. It's negative where the step releases energy. The surface after was relaxed from this path's end, and may not be in its lowest form.", "eV": {"r²SCAN+rVV10": 1.53, "HSE06-D3(BJ)": 1.81, "rev-vdW-DF2": 1.61, "RPBE": 2.1}, "agreement": "The slab's 3 methods with dispersion agree on the sign, and span 0.28 eV, or 18% of r²SCAN+rVV10's value. RPBE, without dispersion, has the same sign as r²SCAN+rVV10.", "zero_point_term_to_add_eV": {"r²SCAN+rVV10": 0.11}}, {"quantity": "reaction energy to the lowest product found", "definition": "The same equation's energy, to the lowest product of a separate search over sites and conformers, which a learned potential proposed and DFT relaxed. No path to that product was calculated. This case's series take this value. Its route or site: over two bonded atoms. In it Ga85 is bonded to N97, F145, N79 and N81; N91 is bonded to H148, H115, Ga76 and Ga74; F145 is bonded to Ga85; H148 is bonded to N91.", "eV": {"r²SCAN+rVV10": 0.74, "HSE06-D3(BJ)": 0.91, "rev-vdW-DF2": 0.88, "RPBE": 1.4}, "agreement": "The slab's 3 methods with dispersion agree on the sign, and span 0.17 eV, or 23% of r²SCAN+rVV10's value. RPBE, without dispersion, has the same sign as r²SCAN+rVV10."}, {"quantity": "reaction energy before anything leaves", "definition": "The energy of the path's end less that of the reactants apart.", "eV": {"r²SCAN+rVV10": 0.6, "HSE06-D3(BJ)": 0.96, "rev-vdW-DF2": 0.77, "RPBE": 1.7}, "agreement": "The slab's 3 methods with dispersion agree on the sign, and span 0.36 eV, or 60% of r²SCAN+rVV10's value. RPBE, without dispersion, has the same sign as r²SCAN+rVV10.", "zero_point_term_to_add_eV": {"r²SCAN+rVV10": 0.2}}, {"quantity": "desorption energy of what leaves", "definition": "The energy of the products apart less that of the path's end. It includes the surface's relaxation afterwards, and no barrier to it was searched for. In r²SCAN+rVV10 its surface after the step lies 0.79 eV above the lowest product found, so a better way to the gas may need up to that much less.", "eV": {"r²SCAN+rVV10": 0.93, "HSE06-D3(BJ)": 0.86, "rev-vdW-DF2": 0.84, "RPBE": 0.4}, "agreement": "The slab's 3 methods with dispersion agree on the sign, and span 0.09 eV, or 10% of r²SCAN+rVV10's value. RPBE, without dispersion, has the same sign as r²SCAN+rVV10.", "zero_point_term_to_add_eV": {"r²SCAN+rVV10": -0.1}}], "rate_constants": {"about": "log₁₀ of rates in s⁻¹ over one saddle at one site, by harmonic transition-state theory. Each takes its method's energies, and r²SCAN+rVV10's quantum vibrations of the atoms that the zero-point terms cover, with those under 50 cm⁻¹ raised to that. The spread is that of the methods with dispersion. It isn't the whole error, since tunnelling, other paths, anharmonic motion and the other atoms' entropy are left out. None is given where a barrier is too low for the theory, or from a molecule that the method binds by under 3kT. They haven't been checked against measurements, and aren't rates of growth or etching.", "tables": [{"of": "From the adsorbed complex over the saddle. The molecule can desorb instead, so this doesn't rank gases by how readily they react. The products lie above this saddle, so the whole step can be far slower.", "rates": [{"celsius": 25, "log10_per_second": {"r²SCAN+rVV10": -29.2, "HSE06-D3(BJ)": -32.9, "rev-vdW-DF2": -28.8, "RPBE": -32.8}, "spread_in_decades": 4.1}, {"celsius": 250, "log10_per_second": {"r²SCAN+rVV10": -10.9, "HSE06-D3(BJ)": -13.0, "rev-vdW-DF2": -10.7, "RPBE": -13.0}, "spread_in_decades": 2.3}, {"celsius": 600, "log10_per_second": {"r²SCAN+rVV10": -1.1, "HSE06-D3(BJ)": -2.4, "rev-vdW-DF2": -1.0, "RPBE": -2.4}, "spread_in_decades": 1.4}]}, {"of": "Backwards from the path's end over the saddle. The molecule can desorb instead, so this doesn't rank gases by how readily they react.", "rates": [{"celsius": 25, "log10_per_second": {"r²SCAN+rVV10": 7.9, "HSE06-D3(BJ)": 8.3, "rev-vdW-DF2": 9.1, "RPBE": 9.3}, "spread_in_decades": 1.2}, {"celsius": 250, "log10_per_second": {"r²SCAN+rVV10": 10.0, "HSE06-D3(BJ)": 10.3, "rev-vdW-DF2": 10.7, "RPBE": 10.8}, "spread_in_decades": 0.7}, {"celsius": 600, "log10_per_second": {"r²SCAN+rVV10": 11.2, "HSE06-D3(BJ)": 11.3, "rev-vdW-DF2": 11.6, "RPBE": 11.6}, "spread_in_decades": 0.4}]}]}, "states": {"about": "All of these are r²SCAN+rVV10's, unless a key names another method. An atom's number is its place in the cell, and a bonded neighbour is any atom within about 1.3 times the sum of the covalent radii, which at a saddle can be a mere contact. Energies count from the surface before the step, with any arriving gas far away. An imaginary wavenumber is from DFT's curvature along a direction that the optimiser's model gave, so its size is roughly a lower limit. Stiff vibrations are the harmonic ones above 1300 cm⁻¹, of the atoms around the reacting bonds alone. A slab's gap and edges are those of the whole thin slab at its k-points, surface states and underside included, so they aren't the material's own. Where a molecule has no bound empty level, its LUMO is a state of its box. The dipole is the whole cell's, and is positive where its positive end is on top. Bader's charges are from VASP's smooth valence density, in basins that critic2 found, and in tests lay up to 0.23 e from those of our DFT code (about 6% of Si's, and 10% of H's). ", "in_order": [{"state": "the surface before the step", "is": "a minimum", "stiff_vibrations_per_cm": [1574, 3322, 3341, 3392, 3513], "bonded_neighbours_Å": {"Ga85": "N97 1.89, N79 1.95, N81 1.96, N91 1.96", "N96": "H120 1.03, Ga74 1.94, Ga77 1.94, Ga90 1.96"}, "bader_charges_e": {"Ga85": 1.64, "N96": -1.54}, "gap_eV": {"r²SCAN+rVV10": 2.56, "HSE06-D3(BJ)": 3.57}, "band_edges_from_the_vacuum_eV": {"r²SCAN+rVV10": {"highest_filled": -5.09, "lowest_empty": -2.53}, "HSE06-D3(BJ)": {"highest_filled": -5.74, "lowest_empty": -2.17}}, "dipole_e_Å": 0.31}, {"state": "the first arriving gas", "is": "a molecule of HF", "lengths_Å": {"F145–H146": 0.92}, "stiff_vibrations_per_cm": [4055], "bonded_neighbours_Å": {"F145": "H146 0.92", "H146": "F145 0.92"}, "bader_charges_e": {"F145": -0.77, "H146": 0.77}, "homo_lumo_gap_eV": {"r²SCAN+rVV10": 9.72, "HSE06-D3(BJ)": 10.73}}, {"state": "the second arriving gas", "is": "a molecule of H₂O", "lengths_Å": {"O147–H148": 0.96}, "stiff_vibrations_per_cm": [1629, 3778, 3882], "bonded_neighbours_Å": {"O147": "H148 0.96, H149 0.96", "H148": "O147 0.96"}, "bader_charges_e": {"O147": -1.25, "H148": 0.62}, "homo_lumo_gap_eV": {"r²SCAN+rVV10": 7.19, "HSE06-D3(BJ)": 7.95}}, {"state": "the adsorbed complex", "is": "a minimum off the path, the lowest that was found with the gas whole, which may lie at another site", "energy_eV": -1.56, "lengths_Å": {"O147–H146": 1.32, "F145–H146": 1.06, "O147–H148": 1.02, "H148–N112": 1.72, "H149–N109": 1.9}, "bonded_neighbours_Å": {"N109": "H111 1.02, H110 1.03, Ga89 1.91", "N112": "H114 1.02, H113 1.02, Ga90 1.90", "F145": "H146 1.06", "H146": "F145 1.06", "O147": "H149 0.99, H148 1.02", "H148": "O147 1.02", "H149": "O147 0.99"}, "bader_charges_e": {"N109": -1.43, "N112": -1.42, "F145": -0.81, "H146": 0.72, "O147": -1.34, "H148": 0.66, "H149": 0.65, "sum over the atoms from the gas": -0.12}, "gap_eV": {"r²SCAN+rVV10": 2.58, "HSE06-D3(BJ)": 3.59}, "dipole_e_Å": -0.07}, {"state": "the path's start", "is": "a minimum", "energy_eV": -1.39, "lengths_Å": {"Ga85–F145": 3.55, "O147–H146": 1.3, "N96–H148": 2.93, "F145–H146": 1.07, "O147–H148": 1.01}}, {"state": "the saddle", "is": "a saddle", "energy_eV": 0.91, "lengths_Å": {"Ga85–F145": 2.6, "O147–H146": 1.01, "N96–H148": 1.06, "F145–H146": 1.57, "O147–H148": 1.79}, "angles_deg": {"H146–F145–Ga85": 81, "F145–H146–O147": 169, "H148–O147–H146": 118, "O147–H148–N96": 175}, "bonded_neighbours_Å": {"Ga85": "N97 1.89, N91 1.96, N81 1.98, N79 2.01", "N96": "H120 1.02, H148 1.06, Ga74 2.00, Ga90 2.01", "F145": "none", "H146": "O147 1.01", "O147": "H149 0.96, H146 1.01", "H148": "N96 1.06"}, "bader_charges_e": {"Ga85": 1.66, "N96": -1.48, "F145": -0.84, "H146": 0.69, "O147": -1.32, "H148": 0.52}, "gap_eV": {"r²SCAN+rVV10": 2.42, "HSE06-D3(BJ)": 3.44}, "dipole_e_Å": -0.18, "other_bonds_since_the_reactants": "Ga77–N96 parted"}, {"state": "the path's end", "is": "a minimum", "energy_eV": 0.6, "lengths_Å": {"Ga85–F145": 2.19, "O147–H146": 0.97, "N96–H148": 1.05, "F145–H146": 2.6, "O147–H148": 1.83}, "bonded_neighbours_Å": {"Ga85": "N97 1.89, N81 1.98, N91 1.98, N79 2.05, F145 2.19", "N96": "H120 1.02, H148 1.05, Ga74 2.01, Ga90 2.01", "F145": "Ga87 2.06, Ga85 2.19", "H146": "O147 0.97", "O147": "H146 0.97, H149 1.00", "H148": "N96 1.05"}, "bader_charges_e": {"Ga85": 1.72, "N96": -1.47, "F145": -0.82, "H146": 0.64, "O147": -1.32, "H148": 0.52}, "gap_eV": {"r²SCAN+rVV10": 2.55, "HSE06-D3(BJ)": 3.56}, "dipole_e_Å": 0.06, "other_bonds_since_the_reactants": "Ga87–F145 formed, and Ga77–N96 parted"}, {"state": "the surface after the step", "is": "a minimum", "lengths_Å": {"Ga85–F145": 2.13, "N96–H148": 1.03}, "stiff_vibrations_per_cm": [1551, 1598, 3255, 3361, 3413, 3459, 3576], "bonded_neighbours_Å": {"Ga85": "N97 1.89, N91 1.98, N81 1.99, N79 2.08, F145 2.13", "N96": "H120 1.02, H148 1.03, Ga74 2.03, Ga90 2.03", "F145": "Ga87 2.03, Ga85 2.13", "H148": "N96 1.03"}, "bader_charges_e": {"Ga85": 1.72, "N96": -1.43, "F145": -0.82, "H148": 0.45}, "gap_eV": {"r²SCAN+rVV10": 2.53, "HSE06-D3(BJ)": 3.53}, "band_edges_from_the_vacuum_eV": {"r²SCAN+rVV10": {"highest_filled": -5.41, "lowest_empty": -2.88}, "HSE06-D3(BJ)": {"highest_filled": -6.06, "lowest_empty": -2.53}}, "dipole_e_Å": 0.13, "other_bonds_since_the_reactants": "Ga87–F145 formed, and Ga77–N96 parted"}, {"state": "the leaving gas", "is": "a molecule of H₂O", "lengths_Å": {"O147–H146": 0.96}, "stiff_vibrations_per_cm": [1629, 3778, 3882], "bonded_neighbours_Å": {"H146": "O147 0.96", "O147": "H149 0.96, H146 0.96"}, "bader_charges_e": {"H146": 0.62, "O147": -1.23}, "homo_lumo_gap_eV": {"r²SCAN+rVV10": 7.2, "HSE06-D3(BJ)": 7.96}}]}, "structures": {"about": "Positions in Å of the reacting groups and the atoms that hold them, with the vacuum along +z. The minima and saddles are r²SCAN+rVV10's. The slab is periodic in its plane, so two bonded atoms may be printed a cell apart.", "the path's start": "Ga74 -4.94 9.12 16.60; Ga77 -7.76 7.60 16.59; N79 -3.41 6.25 16.64; N81 -0.61 7.78 16.63; Ga85 -2.29 7.53 17.60; Ga87 0.49 9.06 17.62; Ga90 -5.10 6.05 17.58; N91 -3.22 9.26 17.50; N96 -6.02 7.76 17.43; N97 -1.92 6.99 19.37; H120 -6.22 8.11 18.37; F145 -3.54 9.30 20.41; H146 -4.44 8.75 20.57; O147 -5.57 8.10 20.70; H148 -5.50 7.19 20.26; H149 -6.23 8.67 20.20", "the saddle": "Ga74 -4.94 9.14 16.62; Ga77 -7.98 7.58 16.47; N79 -3.41 6.26 16.66; N81 -0.60 7.77 16.65; Ga85 -2.27 7.55 17.70; Ga87 0.46 9.05 17.68; Ga90 -5.04 5.93 17.67; N91 -3.21 9.25 17.41; N96 -5.72 7.81 17.89; N97 -1.86 6.56 19.26; H120 -6.61 7.96 18.37; F145 -1.79 9.28 19.58; H146 -3.19 8.78 20.06; O147 -4.13 8.42 20.18; H148 -5.09 8.07 18.71; H149 -4.63 9.18 20.49", "the path's end": "Ga74 -4.94 9.13 16.61; Ga77 -8.05 7.59 16.44; N79 -3.39 6.27 16.66; N81 -0.59 7.76 16.68; Ga85 -2.24 7.57 17.76; Ga87 0.37 9.04 17.84; Ga90 -5.02 5.94 17.66; N91 -3.22 9.26 17.43; N96 -5.73 7.81 17.89; N97 -2.08 6.48 19.29; H120 -6.68 7.86 18.27; F145 -1.24 8.97 19.12; H146 -3.51 8.50 20.30; O147 -4.41 8.84 20.23; H148 -5.19 8.12 18.74; H149 -4.32 9.82 20.05"}, "notes_on_the_results": {"doubts": ["Another proposed path, which might be lower, came to nothing in DFT. What stays took another site."]}, "run_times": ["search for the step's paths with the learned potential PET-MAD and D3(BJ) (149 atoms): 7,374 s on 16 vCPUs (AMD EPYC).", "starts for a second search with the learned potential PET-MAD and D3(BJ) (149 atoms): 424 s on 8 vCPUs (AMD EPYC).", "searches for saddles and their ends with a learned potential, and not DFT (149 atoms): 77 s on one shared H100.", "single points on a second search's paths with the learned potential PET-MAD and D3(BJ) (149 atoms): 200 s on 4 vCPUs (AMD EPYC).", "r²SCAN+rVV10 relaxation in VASP, with the learned potential PET-MAD choosing the steps (144 atoms): 1,279 s on 16 vCPUs (AMD EPYC).", "r²SCAN+rVV10 single point in VASP, after a rough start in RPBE, 15 runs (144 to 149 atoms): 286 to 583 s each on 32 vCPUs (AMD EPYC, Intel Xeon).", "r²SCAN+rVV10 relaxation of a molecule in VASP, with the learned potential PET-MAD choosing the steps, 3 runs (2 to 3 atoms): 79 to 112 s each on 8 vCPUs (AMD EPYC).", "r²SCAN+rVV10 single point of a molecule in VASP, after a rough start in RPBE, 3 runs (2 to 3 atoms): 78 to 94 s each on 8 vCPUs (AMD EPYC).", "r²SCAN+rVV10 search for saddles and their ends in VASP, with the learned potential PET-MAD choosing the steps (149 atoms): 19,826 s on 32 vCPUs (AMD EPYC).", "r²SCAN+rVV10 relaxation in VASP, with the learned potential PET-MAD choosing the steps, 11 runs (146 to 149 atoms): 450 to 1,430 s each on 32 vCPUs (AMD EPYC, Intel Xeon).", "search for the lowest product with the learned potential PET-MAD and D3(BJ), 2 runs (146 to 149 atoms): 443 to 544 s each on 16 vCPUs (AMD EPYC, Intel Xeon).", "first guesses at the step's saddles with the learned potential PET-MAD and D3(BJ) (146 atoms): 314 s on 16 vCPUs (AMD EPYC).", "relaxations with a learned potential, and not DFT (146 atoms): 54 s on one shared H100.", "checks of the proposed structures with the learned potential PET-MAD and D3(BJ) (146 atoms): 28 s on 8 vCPUs (AMD EPYC).", "rev-vdW-DF2 single point in VASP, after a rough start in RPBE, 6 runs (144 to 149 atoms): 261 to 507 s each on 16 vCPUs (AMD EPYC, Intel Xeon).", "RPBE single point in VASP, after a rough start in RPBE, 6 runs (144 to 149 atoms): 228 to 476 s each on 16 vCPUs (AMD EPYC, Intel Xeon).", "HSE06-D3(BJ) single point in VASP, after a rough start in RPBE, 6 runs (144 to 149 atoms): 757 to 1,807 s each on 32 vCPUs (AMD EPYC, Intel Xeon).", "rev-vdW-DF2 single point of a molecule in VASP, after a rough start in RPBE, 3 runs (2 to 3 atoms): 34 to 42 s each on 8 vCPUs (AMD EPYC, Intel Xeon).", "RPBE single point of a molecule in VASP, after a rough start in RPBE, 3 runs (2 to 3 atoms): 19 to 24 s each on 8 vCPUs (AMD EPYC, Intel Xeon).", "HSE06-D3(BJ) single point of a molecule in VASP, after a rough start in RPBE, 3 runs (2 to 3 atoms): 25 to 30 s each on 8 vCPUs (AMD EPYC, Intel Xeon).", "r²SCAN+rVV10 force constants by finite differences in VASP, 5 runs (144 to 149 atoms): 9,658 to 16,442 s each on 32 vCPUs (AMD EPYC, Intel Xeon).", "r²SCAN+rVV10 force constants by finite differences in VASP, 3 runs (2 to 3 atoms): 263 to 425 s each on 8 vCPUs (AMD EPYC, Intel Xeon)."]}